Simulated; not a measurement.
{"formula": "Y3ScMg6", "space_group": "P2_1/m", "property": "orbital make-up of the electronic states", "method": {"name": "r²SCAN, with Löwdin's projections of the states", "program": "our DFT code", "known_error": "In our tests on 61 crystals, our DFT code and VASP agreed within 0.05 eV on a centre and 1 point on a share nine times in ten, but another choice of orbitals often changes a share by 10 to 60% of itself, and typically moves a centre by 0.1 eV, or by 0.3 for an early metal's d and 0.7 for a metal's p."}, "notes": ["Our DFT code projects the states on free atoms' orbitals, made orthogonal by Löwdin's method, and our own script averages over energy, so counts and shares are approximate.", "A shell's centre is the mean energy of the middle 80% of its filled states, over all its element's atoms, and its marks are the means around their 10% and 90% points. Its count includes its share of the bonds, so a formally empty shell has one too.", "Energies are from the Fermi level, and states are counted down to −17 eV. A shell may have gaps between its marks, so its centre is a mean and needn't be a level. Weight in a distant band can pull a mark far out, and the centre too.", "Densities of states are of both spins, and are converged to about 5%, except beside narrow peaks and in dips. Those at the Fermi level are averaged over about 0.1 eV, so beside a steep edge they take in its tail.", "The rest of the states lies in shells that aren't named, such as most elements' outer s, or in no orbital, as between the atoms. Most metals' empty p shells aren't projected on, so their neighbours' counts and shares take in part of that weight.", "The d shells of Y and Sc are wide enough to take in part of the neighbours' states, so their weight in the filled states and at the Fermi level can be too high."], "caution": "The crystal's structure or ground state is in some doubt; see the notes after the results.", "values": {"filled_shells": {"Y 4d": {"electrons_per_atom": 2.6, "centre_eV": -1.13, "lower_mark_eV": -2.8, "upper_mark_eV": -0.2}, "Sc 3d": {"electrons_per_atom": 2.1, "centre_eV": -0.91, "lower_mark_eV": -2.5, "upper_mark_eV": -0.1}}, "states_at_the_fermi_level_per_eV_per_atom": 0.75, "mean_states_per_eV_per_atom_in_ranges_from_the_fermi_level": {"−1.5 to 0 eV": 0.74, "−0.3 to 0 eV": 0.87, "0 to 0.3 eV": 0.73, "0 to 1.5 eV": 0.76}, "shares_at_the_fermi_level_percent": {"Y 4d": 51, "Sc 3d": 21, "the rest": 28}, "states_at_the_fermi_level_per_eV_per_atom_of_its_element": {"Y 4d": 1.27, "Sc 3d": 1.56}}, "structure": {"cell": {"a": 9.199, "b": 5.215, "c": 11.13, "beta": 105.1}, "sites": [["Y", "2e", 0.0427, 0.25, 0.3984], ["Y", "2e", 0.2518, 0.25, 0.0075], ["Y", "2e", 0.8506, 0.25, 0.7898], ["Sc", "2e", 0.4525, 0.25, 0.5977], ["Mg", "2e", 0.1713, 0.25, 0.706], ["Mg", "2e", 0.367, 0.25, 0.3108], ["Mg", "2e", 0.5442, 0.25, 0.8916], ["Mg", "2e", 0.6449, 0.25, 0.1914], ["Mg", "2e", 0.7298, 0.25, 0.4851], ["Mg", "2e", 0.9408, 0.25, 0.0979]], "relaxed_in": "r²SCAN", "starting_structure": "a calculated one from the Alexandria database"}, "ground_state": {"method": "r²SCAN", "program": "our DFT code", "energy_above_hull_meV_per_atom": 24, "magnetic_order": "ferromagnetic", "kind_of_order_is_decided_in_this_method": false}, "notes_on_the_results": {"notes": ["Within 1.5 eV of the Fermi level the density of states, per eV and atom and averaged over about 0.1 eV, is highest (1.09) at the upper end of that range. Within 1.5 eV of the Fermi level it is lowest (0.46) at the lower end of that range.", "The remaining notes are on the crystal's structure and ground state.", "The magnetic order is undecided, since the lowest states are too close to rank with confidence. DFT often gives a metal weak moments that the real one lacks, so this one's may not be real."]}, "run_times": {"this_property": ["Our DFT code, r²SCAN single point with density of states, 2 runs (20 atoms, 112 k-points, 624-point k-mesh for the density of states, spin-polarised): 4.3 to 6.9 min each on 16 vCPUs (AMD EPYC)."]}}